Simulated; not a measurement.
{"formula": "MnZrO3", "space_group": "R3c", "property": "band gap and magnetic moments under pressure", "method": {"name": "r²SCAN+U (U = 1.7 eV on Mn), from cells of slightly less and more volume with the shape and atoms relaxed, at 0 K", "program": "dft", "known_error": "In our tests of r²SCAN on nine mostly stiff crystals without moments, the gap's dE/d ln V was on average 1.0 eV from the measured one and its dE/dP 7 meV per GPa, though a soft crystal's error per GPa can be many times that, and those tests say nothing of a magnet's slopes."}, "notes": ["The remaining notes are on the crystal's structure and ground state.", "In our tests on oxides of divalent Mn or Ni, the gap in r²SCAN with a U was mostly too narrow, by up to 1.8 eV.", "r²SCAN+U can choose the wrong magnetic order, or give one to a crystal that really has none."], "values": {"gap_slope_with_pressure_meV_per_GPa": -14.8, "gap_slope_with_log_volume_eV": 2.57, "least_direct_gap_slope_with_log_volume_eV": 2.53, "log_moment_slope_with_log_volume": 0.11, "hydrostatic_bulk_modulus_GPa": 174}, "structure": {"cell": {"a": 5.41, "c": 14.456}, "sites": [["Mn", "6a", 0, 0, 0], ["Zr", "6a", 0, 0, 0.2165], ["O", "18b", 0.044, 0.3547, 0.2825]], "relaxed_in": "r²SCAN+U (U = 1.7 eV on Mn)", "starting_structure": "a calculated one from the Materials Project"}, "ground_state": {"method": "r²SCAN+U", "program": "dft", "energy_above_hull_meV_per_atom": 28, "band_gap_eV": 3.64, "magnetic_order": "antiferromagnetic"}, "notes_on_the_results": {"notes": ["With 2% less and more volume (steps of 0.02 in ln V), and the shape and atoms relaxed, in the same magnetic order, the pressure changes by +3.61 and −3.36 GPa, which is a bulk modulus of 174 GPa. Each 1% of volume changes a by 0.27% and c by 0.45%.", "The r²SCAN+U gap changes by −55 meV when squeezed and by +48 meV when stretched, so dE/d ln V is 2.57 eV and dE/dP is −14.8 meV per GPa.", "The least direct gap changes by −54 meV when squeezed and by +47 meV when stretched, so its dE/d ln V is 2.53 eV and its dE/dP is −14.5 meV per GPa.", "The integral of the spin density's size, which is 0.97 μB per atom, changes by −0.23% when squeezed and by +0.21% when stretched, so d ln m/d ln V is 0.11."]}, "run_times": {"this_property": ["r²SCAN+U relaxation in a fixed cell, 5 runs (10 atoms, 7×7×7 k-mesh, spin-polarised): from 12 s (1 step) to 19 s (4 steps) on 16 vCPUs (AMD EPYC), summing to 79 s.", "r²SCAN+U single point with band energies, 3 runs (10 atoms, 7×7×7 k-mesh, spin-polarised): from 10 s (bands at 53 k-points) to 11 s (bands at 55 k-points) on 16 vCPUs (AMD EPYC), summing to 31 s.", "Together these used 29 vCPU-minutes."]}}